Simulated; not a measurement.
{"formula": "Sc5In", "space_group": "Amm2", "property": "plasma frequency and Fermi velocity", "method": {"name": "r²SCAN", "program": "The DFT code and BoltzTraP2 26.3.1", "known_error": "In our tests on 28 metals, its plasma frequencies missed the measured ones by 13% in the median and were mostly too high, most of all in the magnets Fe and FeSn, at 1.7 and 2.6 times the measured."}, "notes": ["BoltzTraP2 interpolated the bands from 900 irreducible k-points. The sums over the Fermi surface are at 300 K, without spin–orbit coupling. The plasma frequency is Drude's, unscreened. All electrons are taken to have one mean free path λ, which isn't calculated. Correlations that make electrons heavier are left out.", "These are the figures of the magnetic order that is given, and can change much with that order."], "caution": "The crystal's structure or ground state is in some doubt; see the notes after the results.", "structure": {"cell": {"a": 5.108, "b": 3.359, "c": 16.843}, "sites": [["Sc", "2a", 0, 0, 0], ["Sc", "2a", 0, 0, 0.3214], ["Sc", "2a", 0, 0, 0.6597], ["Sc", "2b", 0.5, 0, 0.2095], ["Sc", "2b", 0.5, 0, 0.8766], ["In", "2b", 0.5, 0, 0.547]], "relaxed_in": "r²SCAN", "starting_structure": "a calculated one from the Alexandria database"}, "values": {"plasma_frequency_eV": 2.07, "rms_fermi_velocity_1e5_m_per_s": 2.11, "resistivity_times_mean_free_path_1e-16_ohm_m2": 26.0, "lowest_plasma_frequency_eV": 0.69, "highest_plasma_frequency_eV": 2.66, "resistivity_times_mean_free_path_along_best_axis_1e-16_ohm_m2": 17.9, "resistivity_times_mean_free_path_along_worst_axis_1e-16_ohm_m2": 219}, "ground_state": {"method": "r²SCAN", "program": "dft", "energy_above_hull_meV_per_atom": 90, "magnetic_order": "antiferromagnetic", "kind_of_order_is_decided_in_this_method": false}, "notes_on_the_results": {"notes": ["The plasma frequency is 2.66 eV along b, 2.32 along a and 0.69 along c, with a root mean square of 2.07. On their own k-mesh, these sums have 0.89 states per eV and atom at the Fermi level.", "The resistivity times λ is 17.9 × 10⁻¹⁶ Ω m² along b, 18.2 along a and 219 along c, with a harmonic mean of 26.0.", "The remaining notes are on the crystal's structure and ground state.", "Another structure of this formula, one from Alexandria in space group Cmmm, lies 40 meV per atom below the crystal.", "The magnetic order is undecided, since the lowest states are too close to rank with confidence. DFT often gives a metal weak moments that the real one lacks, so this one's may not be real."]}, "run_times": {"this_property": ["r²SCAN single point with band energies, 8 runs (12 atoms, 432 k-points, spin-polarised): from 49 s (bands at 350 k-points) to 2.2 min (bands at 320 k-points) on 16 vCPUs, summing to 11 min.", "BoltzTraP2, band interpolation and Boltzmann transport, 4 runs (12 atoms, 22 bands): from 5 s (60 irreducible k-points) to 12 s (900 irreducible k-points) on 4 vCPUs (AMD EPYC), summing to 31 s.", "Together these used 2.9 vCPU-hours."]}}